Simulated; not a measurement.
{"formula": "La11Au4In9", "space_group": "Cmmm", "property": "Mössbauer parameters", "of": {"nucleus": "197Au"}, "method": {"name": "r²SCAN", "program": "dft", "known_error": "Those of linear gold(I) were 11 to 38% too small, and those of square-planar gold(III) up to 1.9 mm/s off, most of all where the measured one is near zero."}, "notes": ["Spin–orbit coupling is left out, which can move the gradients at and beside Au and In. In our tests it moved some heavy elements' by next to nothing, and Bi's in Bi₂Se₃ by over half.", "The line was fitted to shifts from −1.47 to +2.45 mm/s, so one outside that range may be further off."], "values": {"sites": {"Au": {"isomer_shift_mm_per_s": null, "quadrupole_splitting_mm_per_s": 3.04, "Vzz_1e21_V_per_m2": 28.3, "asymmetry": 0.28, "Vzz_axis": "along c"}}}, "structure": {"cell": {"a": 15.275, "b": 22.991, "c": 3.948}, "sites": [["La", "2a", 0, 0, 0], ["La", "4g", 0.3056, 0, 0], ["La", "4i", 0, 0.162, 0], ["La", "4i", 0, 0.3707, 0], ["La", "8p", 0.2384, 0.1756, 0], ["Au", "8q", 0.1531, 0.3991, 0.5], ["In", "2c", 0.5, 0, 0.5], ["In", "8q", 0.1016, 0.2643, 0.5], ["In", "8q", 0.1458, 0.0711, 0.5]], "relaxed_in": "r²SCAN", "starting_structure": "a calculated one from the Alexandria database"}, "ground_state": {"method": "r²SCAN", "program": "dft", "energy_above_hull_meV_per_atom": 0, "magnetic_order": "none"}, "notes_on_the_results": {"notes": ["The parameters are for atoms at rest. Velocities are for the γ ray of 77.3 keV. The splitting has the sign of eQVzz, for the ground level's tabulated quadrupole moment Q of +547 mb (Stone, IAEA, INDC(NDS)-0833, 2021).", "At Au the isomer shift comes out as +6.93 mm/s.", "By Löwdin's projections in the DFT code, Au's d orbitals hold 9.53 electrons, and dxy + dx²−y² − (dxz + dyz)/2 − dz² is +0.01, with z along the axis of Vzz. These counts move charge from anions to cations, so they compare only between sites with like neighbours, and to about 0.03 electron. A positive imbalance makes Vzz more positive, but uneven p orbitals, which aren't counted, often outweigh it.", "The isomer shift is against a source in Pt, from the density at the nucleus by a straight line that is fitted to the measured shifts of 12 sites. It misses those by nearly a fifth of their range, so the shift isn't given as a value."]}, "run_times": {"this_property": ["r²SCAN single point with electric field gradients (24 atoms, 264 k-points): 49 s on 16 vCPUs (Intel Xeon).", "r²SCAN single point with electric field gradients on a coarser k-mesh as a check (24 atoms, 168 k-points): 4.9 min on 4 vCPUs (Intel Xeon).", "r²SCAN single point (24 atoms, 168 k-points): 81 s on 16 vCPUs (Intel Xeon).", "Together these used 54 vCPU-minutes."]}}